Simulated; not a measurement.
{"formula": "K2LiCoH6", "space_group": "P-3m1", "property": "lattice thermal conductivity", "of": {"temperature_K": 300}, "method": {"name": "the phonons' Boltzmann equation with three-phonon, four-phonon and isotope scattering, and wave-like tunnelling between branches, on forces from r²SCAN", "program": "The DFT code, and phono3py 4.13, with our own scripts for the force constants, the four-phonon rates and the isotopes' scattering", "known_error": "In our test of r²SCAN near 300 K on 44 crystals that are bonded in three dimensions, it lay typically 13% above single crystals' measured values and 50% above polycrystals', and one in ten was off by a factor of 2. None of those was a metal or a magnet, or held hydrogen. Our first tests had four-phonon rates from the quartic constants alone. With this record's method, on r²SCAN's or r²SCAN+rVV10's forces from the DFT code, 68 crystals' conductivities near 300 K lay a median of 12% above their measured values, and missed them by a factor of 1.3 on average. Most of those have no molecular ion."}, "notes": ["The crystal is taken as perfectly ordered, and any mixing of its elements on one kind of site, as in a solid solution, would usually lower the conductivity, and greatly if their masses differ widely.", "The conductivity is a mean over directions, for the perfect lattice as it is at 0 K, whether or not that survives to this temperature.", "The force constants were fitted to the forces in 96 randomly displaced supercells, with Born charges found by perturbation theory with r²SCAN.", "The strongest bonds set the cubic forces' share, which says little of a loosely held atom.", "The carriers' medians are weighted by the heat that each mode carries, and that of the free path needn't be the product of the other two. These medians follow whichever modes still carry the heat, so more scattering can raise them.", "The carriers' speed along a direction is only its part that way, and the figures that name no direction are of the mean.", "Branches are counted from the lowest at each wavevector.", "The phonons' mesh has 891 wavevectors, and a listed mode's share of the heat is that of all its equivalent wavevectors together. The modes nearest Γ also stand for the longer waves that the mesh misses, so their shares, and those of the lowest frequencies, depend on the mesh. The four-phonon rates are sampled at random, so the lifetime and share of a mode that is scattered mostly that way can be far off.", "Tunnelling between branches is in the conductivity, and is left out of the shares of the heat and of the medians.", "The grains' walls are taken to scatter every phonon. The values by axis within one grain include tunnelling.", "Hydrogen's zero-point motion is large, and its effect on the force constants is left out. In our test, r²SCAN gave LiH 1.5 times its measured conductivity, and NaH 3 times a pressed pellet's.", "Wavevectors q are in the reciprocal axes of the conventional cell.", "The remaining notes are on the crystal's structure and ground state.", "The gap in r²SCAN is typically 20 to 30% too narrow, by our tests."], "values": {"conductivity_W_per_m_K": 7.3, "conductivity_by_axis_W_per_m_K": {"a": 5.2, "b": 5.2, "c": 12}, "isotopically_pure_conductivity_W_per_m_K": 7.5, "conductivity_in_100_nm_grains_W_per_m_K": 5.6, "conductivity_by_axis_within_one_100_nm_grain_W_per_m_K": {"a": 4.1, "b": 4.1, "c": 8.5}, "frequency_below_which_heat_is_carried_in_100_nm_grains_cm-1": {"50%": 91, "90%": 174}, "percent_of_heat_by_the_lowest_three_branches_in_100_nm_grains": 53, "lattice_thermal_diffusivity_mm2_per_s": 4.5, "isochoric_heat_capacity_MJ_per_m3_K": 1.64, "heat_carriers": {"median_free_path_nm": 25, "median_speed_km_per_s": 3.3, "median_lifetime_ps": 8.4, "percent_of_heat_capacity_that_carries_half_the_heat": 4.0}, "heat_carriers_along_the_best_direction": {"median_speed_km_per_s": 3.7, "median_lifetime_ps": 8.4, "percent_of_heat_capacity_that_carries_half_the_heat": 1.8}, "heat_carriers_along_the_worst_direction": {"median_speed_km_per_s": 1.8, "median_lifetime_ps": 8.4, "percent_of_heat_capacity_that_carries_half_the_heat": 2.3}, "frequency_below_which_heat_is_carried_cm-1": {"50%": 77, "90%": 173}, "percent_of_heat_by_frequency_cm-1": {"0 to 40": 16, "40 to 60": 16, "60 to 80": 21, "80 to 100": 10, "100 to 120": 11, "120 to 140": 10, "140 to 160": 3, "160 to 180": 7, "180 to 200": 2, "over 200": 4}, "percent_of_heat_by_branch": {"1": 27, "2": 15, "3": 18, "4": 9, "5": 6, "6": 4, "7 to 30": 21}, "modes_that_carry_the_most_heat": [{"branch": 3, "at": "q = (0, 1/9, 1/11)", "equivalent_wavevectors": 6, "frequency_cm-1": 39, "speed_km_per_s": 4.2, "lifetime_ps": 24, "percent_of_heat": 2.0}, {"branch": 3, "at": "q = (0, 0, 1/11)", "equivalent_wavevectors": 2, "frequency_cm-1": 36, "speed_km_per_s": 5.0, "lifetime_ps": 43, "percent_of_heat": 1.9}, {"branch": 3, "at": "q = (1/9, 0, 0)", "equivalent_wavevectors": 6, "frequency_cm-1": 37, "speed_km_per_s": 4.7, "lifetime_ps": 14, "percent_of_heat": 1.8}, {"branch": 1, "at": "q = (2/9, 1/3, 1/11)", "equivalent_wavevectors": 12, "frequency_cm-1": 69, "speed_km_per_s": 4.4, "lifetime_ps": 13, "percent_of_heat": 1.6}, {"branch": 1, "at": "q = (2/9, 2/9, 1/11)", "equivalent_wavevectors": 12, "frequency_cm-1": 59, "speed_km_per_s": 3.7, "lifetime_ps": 17, "percent_of_heat": 1.6}, {"branch": 1, "at": "q = (1/9, 2/9, 1/11)", "equivalent_wavevectors": 12, "frequency_cm-1": 51, "speed_km_per_s": 3.8, "lifetime_ps": 15, "percent_of_heat": 1.5}, {"branch": 1, "at": "q = (1/9, 1/3, 1/11)", "equivalent_wavevectors": 12, "frequency_cm-1": 62, "speed_km_per_s": 4.0, "lifetime_ps": 13, "percent_of_heat": 1.4}, {"branch": 2, "at": "q = (1/9, 0, 0)", "equivalent_wavevectors": 6, "frequency_cm-1": 22, "speed_km_per_s": 2.9, "lifetime_ps": 30, "percent_of_heat": 1.4}], "heat_capacity_weighted_anharmonic_linewidth_percent_of_frequency": 2.3, "cubic_forces_at_classical_thermal_displacements_percent_of_harmonic": 20, "four_phonon_percent_of_heat_carrying_phonons_scattering": 16, "tunnelling_percent_of_conductivity": 2}, "structure": {"cell": {"a": 5.583, "c": 4.694}, "sites": [["K", "2d", "1/3", "2/3", 0.276], ["Li", "1a", 0, 0, 0], ["Co", "1b", 0, 0, 0.5], ["H", "6i", 0.1315, 0.8685, 0.6913]], "relaxed_in": "r²SCAN", "starting_structure": "a calculated one, made by putting other elements into a structure from the Materials Project or the Crystallography Open Database and relaxing it with the learned potential PET-OMat"}, "ground_state": {"method": "r²SCAN", "program": "dft", "energy_above_hull_meV_per_atom": 0, "magnetic_order": "none"}, "notes_on_the_results": {"notes": ["The isotopes' scattering is by Tamura's formula, with each atom's density of modes from our own sum over 33,333 wavevectors, in place of phono3py's widths.", "The four-phonon rates are our own sum of the golden rule. Beside the quartic constants, their amplitude has the cubic ones in second order, which cancel much of the quartic term where stiff bonds swing.", "Resonances, which the three-phonon rates already count, are subtracted from the four-phonon ones, and a rate that then falls below zero is set to zero. Setting those rates to zero raises the mean linewidth by at least 44%.", "The mean conductivity may not be converged, since in the relaxation-time approximation it changes by 12% between a coarser mesh of phonons and this one.", "The value along c is rough, since in the relaxation-time approximation it changes by 23% between a coarser mesh of phonons and this one.", "The conductivity would be 23% higher without four-phonon scattering, and 4% lower in the relaxation-time approximation.", "Our own correction for the longest sound waves, which phono3py's mesh samples poorly, gives 6% of the conductivity.", "By the fitted force constants, the lowest optical mode at Γ is 98 cm⁻¹, moving the atoms mostly along c, with 100% of its kinetic energy on K; and the lowest mode of the waves that double the cell, at M, is 47 cm⁻¹, moving the atoms mostly along c, with 67% of its kinetic energy on Co and 20% on K. A mode can be low because its atoms are heavy, so these shares needn't show which atom is held most loosely.", "A separate calculation of its harmonic spectrum, by frozen waves, found no imaginary mode at its own wavevectors."]}, "run_times": {"this_property": ["Drawing of randomly displaced supercells: 1 s on 4 vCPUs (AMD EPYC).", "r²SCAN single point, 72 runs: from 6 s (40 atoms, 18 k-points) to 35 s (50 atoms, 36 k-points) on 16 vCPUs, summing to 13 min.", "r²SCAN single point, 28 runs: from 11 s (30 atoms, 18 k-points) to 23 s (40 atoms, 12 k-points) on 4 vCPUs (Intel Xeon), summing to 8.1 min.", "r²SCAN DFPT permittivity and Born charges with their ground state (10 atoms, 150 k-points, further k-points of its own for the field's response): 10 s on 16 vCPUs (Intel Xeon).", "phono3py and our own script, phonon Boltzmann transport with three-phonon scattering and randomly sampled four-phonon processes, after a fit of force constants to given forces (10 atoms, 891 three-phonon q-points): 25 min on 16 vCPUs (AMD EPYC).", "Together these used 11 vCPU-hours."]}}